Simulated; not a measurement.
{"formula": "C16H7CuN9", "space_group": "P-1", "property": "magnetic ground state among collinear orders", "method": {"name": "r²SCAN+rVV10", "program": "dft", "known_error": "On insulators without a U in our tests, it told rightly whether a magnet has a net moment or is an antiferromagnet in 124 of 135, missed measured ordered moments by 0.4 μB on average, and gave an order to 9 of 22 that really have none. Its competing phases and elements may have used any of our builds. Put on one zero, their energies agreed within 0.13 meV per atom in nine of ten, but about one magnetic run in fifty ended in another state."}, "notes": ["The moments are spins alone, and a site's is that within a sphere whose radius is about 0.4 of its atom's shortest bond.", "A label such as N1 counts that element's sites, in the structure's order.", "This is the lowest state found from 17 collinear starts.", "Without a U, the gap in r²SCAN+rVV10 of a compound with moments on an open d shell can be several times too narrow."], "caution": "Some of these results are doubtful; see the notes after them.", "values": {"magnetic_order": "ferromagnetic", "kind_of_order_is_decided_in_this_method": false, "net_moment_μB_per_formula_unit": 1.0, "magnetisation_T": 0.031, "site_moments_μB": {"Cu": 0.68, "N1": 0.03, "N4": 0.07, "N5": 0.06}}, "structure": {"cell": {"a": 7.355, "b": 10.702, "c": 11.292, "alpha": 116.51, "beta": 87.98, "gamma": 108.43}, "sites": [["Cu", "2i", 0.0677, 0.1561, 0.2631], ["C", "2i", 0.1245, 0.1843, 0.8789], ["C", "2i", 0.1186, 0.4079, 0.881], ["C", "2i", 0.1572, 0.4842, 0.3725], ["C", "2i", 0.183, 0.3376, 0.9418], ["C", "2i", 0.2147, 0.0408, 0.4394], ["C", "2i", 0.239, 0.6318, 0.4661], ["C", "2i", 0.229, 0.815, 0.903], ["C", "2i", 0.2523, 0.4065, 0.5145], ["C", "2i", 0.2547, 0.2751, 0.52], ["C", "2i", 0.3156, 0.4218, 0.0576], ["C", "2i", 0.3303, 0.6655, 0.5873], ["C", "2i", 0.3139, 0.1118, 0.5652], ["C", "2i", 0.3357, 0.5514, 0.6133], ["C", "2i", 0.39, 0.8188, 0.967], ["C", "2i", 0.3852, 0.8136, 0.0892], ["C", "2i", 0.4403, 0.1662, 0.0924], ["N", "2i", 0.0775, 0.0558, 0.8206], ["N", "2i", 0.0663, 0.464, 0.8281], ["N", "2i", 0.1001, 0.811, 0.8435], ["N", "2i", 0.1649, 0.3745, 0.3961], ["N", "2i", 0.1791, 0.1439, 0.4129], ["N", "2i", 0.3021, 0.1536, 0.1452], ["N", "2i", 0.3362, 0.2588, 0.6145], ["N", "2i", 0.384, 0.8109, 0.1909], ["N", "2i", 0.4274, 0.4927, 0.1527], ["H", "2i", 0.0838, 0.454, 0.2775], ["H", "2i", 0.1711, 0.9253, 0.3676], ["H", "2i", 0.2316, 0.717, 0.4412], ["H", "2i", 0.3709, 0.0728, 0.6235], ["H", "2i", 0.3985, 0.7801, 0.6608], ["H", "2i", 0.4048, 0.5721, 0.7064], ["H", "2i", 0.4146, 0.344, 0.7038]], "relaxed_in": "r²SCAN+rVV10", "starting_structure": "a measured one from the Crystallography Open Database"}, "ground_state": {"method": "r²SCAN+rVV10", "program": "dft", "energy_above_hull_meV_per_atom": 340}, "notes_on_the_results": {"notes": ["The lowest orders that were compared lie within 1 meV per magnetic atom of each other, so in this method the crystal would order only below about 10 K, if at all, unless other pairs of spins couple more strongly.", "Its volume ends 7% smaller than in the measured structure from which it began. The calculation leaves out thermal and zero-point expansion.", "The magnetic order is undecided, since the lowest states are too close to rank with confidence. One of them has opposed spins and no net moment, and the values are for another."]}}